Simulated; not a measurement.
{"formula": "FePd9Al2", "space_group": "P4/mmm", "property": "altermagnetism and spin splitting", "method": {"name": "r²SCAN", "program": "dft", "known_error": "Its classing of a given order agreed with a second analysis for all 137 antiferromagnets in our tests, so it is as sure as the calculated order and structure."}, "notes": ["The remaining notes are on the crystal's structure and ground state.", "r²SCAN puts the magnetic metals Cr, Fe and Co too low in energy beside many of their compounds, so one that has been made can seem unstable, most of all where that element is among its competing phases.", "r²SCAN can give a metal moments that are too large, or that the real one lacks, and can choose the wrong order."], "values": {"is_altermagnet": false, "largest_spin_moment_within_a_sphere_μB": 3.56}, "structure": {"cell": {"a": 3.88, "c": 11.532}, "sites": [["Fe", "1a", 0, 0, 0], ["Pd", "1c", 0.5, 0.5, 0], ["Pd", "2e", 0, 0.5, 0.5], ["Pd", "2h", 0.5, 0.5, 0.3327], ["Pd", "4i", 0, 0.5, 0.1656], ["Al", "2g", 0, 0, 0.3341]], "relaxed_in": "r²SCAN", "starting_structure": "a calculated one, made by putting other elements into a structure from the Materials Project or the Crystallography Open Database and relaxing it with the learned potential PET-OMat"}, "ground_state": {"method": "r²SCAN", "program": "dft", "energy_above_hull_meV_per_atom": 37, "magnetic_order": "antiferromagnetic"}, "notes_on_the_results": {"notes": ["In the calculated order, spins are parallel out to 10.97 Å, and opposed in all of the Fe–Fe pairs at 11.53 Å and in none at 11.64 Å. The real crystal's pattern can be another.", "It isn't an altermagnet, since a translation takes one spin's atoms to the other's, which makes the two spins' bands the same at every k-point. None of the orders that were searched is one."]}}